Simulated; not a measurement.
{"formula": "Ag2MgSiTe4", "space_group": "I-42m", "property": "point defect", "of": {"defect": "interstitial H"}, "method": {"name": "HSE06 supercell at one k-point, with the atoms held where r²SCAN+rVV10 left them after a search in PBEsol, and corrected for its size", "program": "VASP 6.6.1, with our DFT code for the band gap and the permittivities, and pydefect 0.10.1 for the correction", "known_error": "Hydrogen's levels were 0.09 eV from measured ones on average in eight semiconductors."}, "notes": ["Charges from +1 to −1 were calculated, in a supercell of 48 atoms whose images lie 11.7 Å apart. There, at one mean-value k-point, away from Γ, VASP relaxed eleven defect structures with PBEsol, and then, with r²SCAN+rVV10, the best at each charge that the defect held. A relaxation stops, often at its first step in the second functional, once it is predicted to gain under 4 meV more in the first or 8 meV in the second, and that gain is counted. One that runs out of steps may have up to 50 meV left. The size correction (after Kumagai and Oba) uses a static permittivity of 9.8 to 9.9 by axis.", "Only its likeliest places were calculated, so a lower one may have been missed. Only the nearest neighbours are listed, so longer bonds may be left out.", "The remaining notes are on the crystal's structure and ground state.", "r²SCAN+rVV10 puts Cu's and Ag's filled d levels too high, so such a compound's gap is typically 0.6 to 1.1 eV too narrow, and can close.", "With spin–orbit coupling a gap in r²SCAN+rVV10 is usually too narrow, so it needn't be nearer the real one than the gap without."], "structure": {"cell": {"a": 6.27, "c": 12.535}, "sites": [["Ag", "4d", 0, 0.5, 0.25], ["Mg", "2a", 0, 0, 0], ["Si", "2b", 0, 0, 0.5], ["Te", "8i", 0.2297, 0.2297, 0.3799]], "relaxed_in": "r²SCAN+rVV10", "starting_structure": "a calculated one, made by putting other elements into a structure from the Materials Project or the Crystallography Open Database and relaxing it with the learned potential PET-OMat"}, "values": {"host_band_gap_eV": 1.42, "stable_charges": [1, -1], "transition_levels": [{"charges": "+1/-1", "above_valence_band_eV": 0.6, "below_conduction_band_eV": 0.82}]}, "ground_state": {"method": "r²SCAN+rVV10", "program": "our DFT code", "energy_above_hull_meV_per_atom": 30, "magnetic_order": "none"}, "notes_on_the_results": {"notes": ["VASP then ran HSE06 on three of the defect's structures and on the perfect cell, with the atoms held. Those are the states that were stable in r²SCAN or might become so, and the hybrid hasn't tested any other charge. The valence-band top is the perfect cell's highest level, moved by r²SCAN's step from its k-point to the true top, and the gap of 1.4 eV is HSE06's by our DFT code. These values leave out spin–orbit coupling, which narrows the ground state's gap by 0.18 eV.", "As the Fermi level rises through the gap, the defect's charge goes from +1 to −1. (+1/−1) lies 0.60 eV above the valence-band top and 0.82 eV below the conduction-band bottom. It takes more than one electron at once (negative U), and there the charge 0 lies 0.53 eV higher by a hydrogen-like estimate.", "Counting from the valence-band top, the study from r²SCAN+rVV10's energies, in the same gap, has (+1/−1) at 0.51 eV.", "At a charge of +1, it has 1 Te at 1.74 Å and 1 Ag at 1.99 Å. At a charge of −1, it has 1 Si at 1.49 Å, and one Si atom has moved 1.0 Å towards it."]}, "run_times": {"this_property": ["Our DFT code, r²SCAN single point, 2 runs (8 atoms): 10 s (36 k-points) and 12 s (147 k-points) on 4 vCPUs (AMD EPYC).", "Our DFT code, r²SCAN single point with band energies, 2 runs (8 atoms, 36 k-points): 12 s (bands at 17 k-points) and 16 s (bands at 39 k-points) on 4 vCPUs (AMD EPYC).", "Our DFT code, HSE06 single point with band energies (8 atoms, 75 k-points, bands at 3 k-points): 78 s on 16 vCPUs (AMD EPYC).", "Our DFT code, r²SCAN single point with band energies (8 atoms, 75 k-points, bands at 4 k-points): 12 s on 4 vCPUs (Intel Xeon Platinum 8488C).", "Our DFT code, r²SCAN DFPT Γ-point phonons, permittivity and Born charges with their ground state (8 atoms, 5×5×5 k-mesh, 7×7×7 k-mesh for the density and further k-points of its own for the field's response): 4.6 min on 4 vCPUs (Intel Xeon 6975P-C).", "pydefect, finite-size charge corrections, 13 runs: 2 to 3 s each on 4 vCPUs (AMD EPYC), summing to 27 s.", "Its runs, timed or not, include those on the perfect crystal, and the semilocal search for the defect's structures."]}}